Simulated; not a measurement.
{"formula": "SrNiF6", "space_group": "R-3m", "property": "a calculation that gave no result", "of": {"calculation": "band gap's change with temperature"}, "method": {"name": "the non-adiabatic theory of Allen, Heine and Cardona, with r²SCAN's electrons and harmonic phonons from displaced atoms in a supercell", "program": "VASP 6.6.1, and our DFT code for the ground state and the response to a field"}, "notes": ["The remaining notes are on the crystal's structure and ground state.", "In a compound of low-spin Fe, Co or Ni without moments, the gap in r²SCAN+U can be too wide as well as too narrow."], "structure": {"cell": {"a": 7.106, "c": 6.626}, "sites": [["Sr", "3a", 0, 0, 0], ["Ni", "3b", 0, 0, 0.5], ["F", "18h", 0.115, 0.885, 0.6615]], "relaxed_in": "r²SCAN+U (U = 2.4 eV on Ni)", "starting_structure": "a measured one from the Crystallography Open Database"}, "ground_state": {"method": "r²SCAN+U", "program": "our DFT code", "energy_above_hull_meV_per_atom": 0, "magnetic_order": "none"}, "notes_on_the_results": {"notes": ["In r²SCAN it has an imaginary phonon, of 6i meV, at Γ, so there are no harmonic vibrations to average over. So soft a mode depends on the functional and the meshes, and needn't mean that the crystal distorts.", "The vibrations are calculated without Hubbard's correction, in the cell that was relaxed with it, so this may come from the calculation and not from the crystal."]}, "run_times": {"this_calculation": ["Our DFT code, r²SCAN single point (8 atoms, 160 k-points): 6 s on 4 vCPUs (Intel Xeon).", "Our DFT code, r²SCAN DFPT permittivity and Born charges with their ground state (8 atoms, 160 k-points, further k-points of its own for the field's response): 26 s on 4 vCPUs (Intel Xeon).", "The learned potential PET-OMAD, relaxation, and quasi-harmonic phonons in supercells (8-atom unit cell): 1.9 min on 4 vCPUs (AMD EPYC).", "Our DFT code, r²SCAN+U single point, 4 runs (8 atoms, 432 k-points): 10 s each on 4 vCPUs (Intel Xeon), summing to 40 s.", "Our DFT code, r²SCAN+U single point with band energies, 4 runs (8 atoms, 432 k-points, bands at 39 k-points): 9 to 10 s each on 4 vCPUs (Intel Xeon), summing to 39 s.", "The learned potential PET-MAD, relaxation, and quasi-harmonic phonons in supercells (8-atom unit cell): 3.1 min on 4 vCPUs (AMD EPYC).", "The learned potential PET-OMat, relaxation, and quasi-harmonic phonons in supercells (8-atom unit cell): 1.9 min on 4 vCPUs (AMD EPYC)."]}}